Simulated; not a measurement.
{"formula": "SrCu2Zn", "space_group": "Pmmn", "property": "Bader charges", "method": {"name": "r²SCAN, with Bader's analysis of the density", "program": "our DFT code", "known_error": "In our tests on over 100 crystals, our DFT code's and VASP's mean charges of an element differed by 0.01 e in the median, and by about 0.3 e at most, in perchlorates, where our DFT code's match a calculation with all the electrons."}, "notes": ["A Bader charge is not an oxidation state: in a salt it's usually smaller, and in an alloy it also counts how the atoms share the space.", "Our own script averages the atoms' charges, and gives any maximum of the density on a bond between two like atoms of a non-metal or metalloid to those atoms.", "Electrons between the atoms, as in an electride, count as an atom's unless the density has a maximum there."], "structure": {"origin_choice": 2, "cell": {"a": 4.252, "b": 6.72, "c": 5.762}, "sites": [["Sr", "2a", 0.25, 0.25, 0.1174], ["Cu", "4e", 0.25, 0.0622, 0.5978], ["Zn", "2b", 0.25, 0.75, 0.3667]], "relaxed_in": "r²SCAN", "starting_structure": "a calculated one from the Alexandria database"}, "values": {"mean_charges_e": {"Sr": 1.34, "Cu": -0.53, "Zn": -0.27}, "mean_basin_volumes_Å3": {"Sr": 21.6, "Cu": 19.9, "Zn": 20.9}}, "ground_state": {"method": "r²SCAN", "program": "our DFT code", "energy_above_hull_meV_per_atom": 23, "magnetic_order": "none"}, "notes_on_the_results": {"notes": ["The remaining notes are on the crystal's structure and ground state.", "The crystal lies 23 meV per atom above another structure of this formula, one from OQMD in space group R-3m."]}, "run_times": {"this_property": ["Our DFT code, r²SCAN single point with Bader charges (8 atoms, 480 k-points): 31 s on 4 vCPUs (AMD EPYC)."]}}